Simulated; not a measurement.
{"formula": "CdO", "space_group": "Fm-3m", "property": "relaxed structure and ground state", "method": {"name": "PBE", "program": "VASP 6.6.1", "in_general": "The crystal is relaxed with density functional theory in VASP, a plane-wave PAW code, using PBE, a GGA functional, with spin. DFT starts from a learned potential's guess (PET-MAD or PET-OMat) where that lies near the starting structure, and from the starting structure too where the guess goes far. A few collinear magnetic orders are tried wherever a moment survives, and the relaxation keeps the starting symmetry unless such an order lowers it. All this is at 0 K, for perfectly ordered crystals, without zero-point energy, spin–orbit coupling, a Hubbard U or long-range dispersion forces. VASP gives the energies, forces and stresses, and our own optimiser moves the atoms and the cell, with the stress corrected for the finite cutoff."}, "values": {"volume_Å3_per_atom": 13.54, "density_g_per_cm3": 7.88, "formation_energy_eV_per_atom": -1.015, "band_gap_eV": 0.0, "magnetic_order": "none"}, "structure": {"cell": {"a": 4.767}, "sites": [["Cd", "4a", 0, 0, 0], ["O", "4b", 0.5, 0.5, 0.5]], "relaxed_in": "PBE", "starting_structure": "a measured one from the Crystallography Open Database", "before_relaxation": {"space_group": "Fm-3m", "cell": {"a": 4.696}, "sites": [["Cd", "4a", 0, 0, 0], ["O", "4b", 0.5, 0.5, 0.5]]}}, "measured": ["Measured at an unlisted temperature: a = 4.696 Å (Zhang, Physics and Chemistry of Minerals, 1999; COD 9006671). The relaxed volume is 4.6% larger."], "notes_on_the_results": {"notes": ["Relaxed CdO: space group Fm-3m, 2 atoms in the primitive cell, 13.54 Å³ per atom, 7.88 g/cm³", "Neighbours: Cd has 6 O at 2.38 Å [CdO₆ octahedron]. O has 6 Cd at 2.38 Å. The shortest Cd–Cd distance is 3.37 Å.", "Formation energy: −1.015 eV per atom, from hcp Cd (space group P6_3/mmc) and O₂ molecules.", "Magnetism: no moments. No lower state came from starting with parallel spins.", "Band gap (PBE): none, as the valence and conduction bands overlap, by at least 0.49 eV. The density of states at the Fermi level, averaged over about 0.1 eV, is 0.05 per eV per atom."]}, "run_times": {"this_calculation": ["VASP, PBE single point, 3 runs (2 atoms, light settings): from 7 s (8×8×8 k-mesh) to 15 s (8×8×8 k-mesh, spin-polarised) on 16 vCPUs, summing to 31 s.", "The learned potential PET-OMat, finite-difference Hessian to precondition DFT's relaxation, 2 runs (2 atoms): 9 s each on 4 vCPUs.", "VASP, PBE relaxation, 2 runs (2 atoms): 15 s (12×12×12 k-mesh, 3 steps) and 20 s (16×16×16 k-mesh, 2 steps) on 16 vCPUs.", "VASP, PBE single point with band energies (2 atoms, 12×12×12 k-mesh, bands at 534 k-points): 21 s on 16 vCPUs (AMD EPYC).", "Together these used 24 vCPU-minutes."]}}